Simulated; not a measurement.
{"formula": "Ca3HfZr2N6", "space_group": "C2/m", "property": "self-trapping of a carrier as a small polaron", "of": {"carrier": "hole"}, "method": {"name": "r²SCAN supercell at one k-point, searched from several distortions in PBEsol, with the carrier's self-interaction avoided by taking its energy from an orbital of the distorted, neutral cell and its forces from a run with a twentieth of it", "program": "VASP 6.6.1, with our DFT code for the permittivities", "known_error": "In 34 cases in oxides and halides, of which only three were free holes, it agreed with measurement on whether a carrier traps itself."}, "notes": ["A starting distortion around a single atom was calculated for N, and for no other element.", "Only a few of the crystal's bonds and sites were distorted, so a trap elsewhere isn't ruled out.", "The values leave out spin–orbit coupling."], "values": {"trapping_energy_eV": 0.0}, "structure": {"cell": {"a": 14.691, "b": 3.3, "c": 6.767, "beta": 105.31}, "sites": [["Ca", "2a", 0, 0, 0], ["Ca", "4i", 0.3335, 0, 0.6664], ["Hf", "2c", 0, 0, 0.5], ["Zr", "4i", 0.3337, 0, 0.1672], ["N", "4i", 0.1578, 0, 0.6016], ["N", "4i", 0.1744, 0, 0.0638], ["N", "4i", 0.4927, 0, 0.2718]], "relaxed_in": "r²SCAN", "starting_structure": "a calculated one from the Alexandria database"}, "ground_state": {"method": "r²SCAN", "program": "our DFT code", "energy_above_hull_meV_per_atom": 1, "magnetic_order": "none"}, "notes_on_the_results": {"notes": ["The supercell has 72 atoms, and its images lie 9.9 Å apart. In that cell, at one mean-value k-point, away from Γ, VASP relaxed three starting distortions with PBEsol, in which none bound the hole, and then the likeliest of them with r²SCAN. In r²SCAN, at that k-point, the undistorted cell's highest filled orbital is 85% on N, 6% on Zr and 5% on Ca, counting only what lies within spheres about the atoms.", "No self-trapped hole was found. From the likeliest starting structure it spread too far to count as localised in both functionals, even when the forces that it exerts on the atoms were artificially increased. So the trapping energy is given as 0. A large polaron, wider than the cell, isn't ruled out.", "The remaining notes are on the crystal's structure and ground state.", "At its size, the gap in r²SCAN is typically 20 to 40% too narrow, by our tests, and can be under half the real one."]}, "run_times": {"this_property": ["Our DFT code, r²SCAN single point (12 atoms, 64 k-points): 11 s on 4 vCPUs (AMD EPYC).", "Our DFT code, r²SCAN DFPT Γ-point phonons, permittivity and Born charges with their ground state (12 atoms, 160 k-points, further k-points of its own for the field's response): 89 s on 16 vCPUs (AMD EPYC).", "pydefect, finite-size charge corrections, 4 runs: 3 to 5 s each on 4 vCPUs, summing to 16 s."]}}